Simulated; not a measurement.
{"formula": "La8CoRhPt2", "space_group": "P2/m", "property": "plasma frequency and Fermi velocity", "method": {"name": "r²SCAN", "program": "The DFT code and BoltzTraP2 26.3.1", "known_error": "In our tests on 28 metals, its plasma frequencies missed the measured ones by 13% in the median and were mostly too high, most of all in the magnets Fe and FeSn, at 1.7 and 2.6 times the measured."}, "notes": ["BoltzTraP2 interpolated the bands from 1146 irreducible k-points. The sums over the Fermi surface are at 300 K, without spin–orbit coupling. The plasma frequency is Drude's, unscreened. All electrons are taken to have one mean free path λ, which isn't calculated. Correlations that make electrons heavier are left out.", "The remaining notes are on the crystal's structure and ground state.", "r²SCAN puts the magnetic metals Cr, Fe and Co too low in energy beside many of their compounds, so one that has been made can seem unstable, most of all where that element is among its competing phases."], "values": {"plasma_frequency_eV": 2.38, "rms_fermi_velocity_1e5_m_per_s": 3.17, "resistivity_times_mean_free_path_1e-16_ohm_m2": 29.6, "lowest_plasma_frequency_eV": 2.02, "highest_plasma_frequency_eV": 2.95, "resistivity_times_mean_free_path_along_best_axis_1e-16_ohm_m2": 19.9, "resistivity_times_mean_free_path_along_worst_axis_1e-16_ohm_m2": 39.8}, "structure": {"cell": {"a": 6.458, "b": 8.645, "c": 6.961, "beta": 91.27}, "sites": [["La", "2m", 0.3718, 0, 0.2487], ["La", "2n", 0.3807, 0.5, 0.2495], ["La", "4o", 0.1261, 0.2408, 0.776], ["Co", "1a", 0, 0, 0], ["Rh", "1b", 0, 0.5, 0], ["Pt", "2l", 0.5, 0.2498, 0.5]], "relaxed_in": "r²SCAN", "starting_structure": "a calculated one from the Alexandria database"}, "ground_state": {"method": "r²SCAN", "program": "dft", "energy_above_hull_meV_per_atom": 86, "magnetic_order": "none"}, "notes_on_the_results": {"notes": ["The plasma frequency is 2.95 eV at 13° from the normal to the bc plane, 2.08 at 13° from c and 2.02 along b, with a root mean square of 2.38. On their own k-mesh, these sums have 0.70 states per eV and atom at the Fermi level.", "The resistivity times λ is 19.9 × 10⁻¹⁶ Ω m² at 17° from the normal to the bc plane, 38.5 at 17° from c and 39.8 along b, with a harmonic mean of 29.6."]}, "run_times": {"this_property": ["r²SCAN single point with band energies, 8 runs (12 atoms, 108 k-points): from 25 s (bands at 65 k-points) to 72 s (bands at 320 k-points) on 16 vCPUs (Intel Xeon), summing to 7.0 min.", "BoltzTraP2, band interpolation and Boltzmann transport, 4 runs (12 atoms, 9 bands): from 3 s (65 irreducible k-points) to 7 s (1,146 irreducible k-points) on 4 vCPUs (AMD EPYC), summing to 17 s.", "Together these used 1.9 vCPU-hours."]}}